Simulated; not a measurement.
{"formula": "C10H17O2PS", "space_group": "C2", "property": "band gap", "method": {"name": "HSE06, without phonons or spin–orbit coupling, but for the values that name the coupling", "program": "dft", "known_error": "In our tests on crystals of molecules or rare-gas atoms, HSE06's gap was 2 to 4.6 eV narrower than our G₀W₀'s and 3.8 narrower than one measured band gap, though 0.3 above one edge of absorption."}, "notes": ["Coordinates of k are in the reciprocal axes of the conventional cell."], "structure": {"cell": {"a": 14.752, "b": 7.31, "c": 10.333, "beta": 93.62}, "sites": [["C", "4c", 0.0034, -0.0033, 0.1786], ["C", "4c", 0.0733, 0.6947, 0.6734], ["C", "4c", 0.0977, 0, 0.802], ["C", "4c", 0.1001, 0.1664, 0.6059], ["C", "4c", 0.1278, 0.8691, 0.6927], ["C", "4c", 0.13, 0.1863, 0.7474], ["C", "4c", 0.1574, 0.9592, 0.9256], ["C", "4c", 0.2077, 0.7465, 0.3353], ["C", "4c", 0.2304, 0.826, 0.722], ["C", "4c", 0.2345, 0.2033, 0.7768], ["H", "4c", 0.0207, 0.1082, 0.1145], ["H", "4c", 0.0039, 0.7254, 0.6378], ["H", "4c", 0.0233, 0.8673, 0.1357], ["H", "4c", 0.0439, 0.0145, 0.2701], ["H", "4c", 0.0276, 0.1968, 0.5914], ["H", "4c", 0.0722, 0.62, 0.7649], ["H", "4c", 0.0956, 0.2996, 0.7924], ["H", "4c", 0.1048, 0.6068, 0.6033], ["H", "4c", 0.1374, 0.2519, 0.5408], ["H", "4c", 0.136, 0.7323, 0.3017], ["H", "4c", 0.1469, 0.8213, 0.9629], ["H", "4c", 0.1489, 0.0611, 1.0012], ["H", "4c", 0.1864, 0.9508, 0.4489], ["H", "4c", 0.2209, 0.6481, 0.4148], ["H", "4c", 0.2311, 0.3407, 0.3641], ["H", "4c", 0.2404, 0.6861, 0.757], ["H", "4c", 0.2475, 0.3077, 0.8517], ["P", "4c", 0.2349, 0.4831, 0.1481], ["O", "4c", 0.1153, 0.9771, 0.5746], ["O", "4c", 0.2266, 0.9274, 0.3787], ["S", "4c", 0.1158, 0.4599, 0.0556]], "relaxed_in": "r²SCAN+rVV10", "starting_structure": "a measured one from the Crystallography Open Database"}, "values": {"band_gap_eV": 6.04, "gap_type": "indirect, but nearly direct", "valence_top_at": "zone-boundary point k = (1, 0, 0)", "conduction_bottom_at": "Γ", "least_direct_gap_eV": 6.06, "least_direct_gap_at": "Γ", "band_gap_with_spin_orbit_eV": 6.04}, "ground_state": {"method": "r²SCAN+rVV10", "program": "dft", "energy_above_hull_meV_per_atom": 137, "band_gap_eV": 5.18, "magnetic_order": "none"}, "notes_on_the_results": {"notes": ["Spin–orbit coupling doesn't change the gap in r²SCAN on this structure, and so is taken not to change HSE06's."]}, "run_times": {"this_property": ["HSE06 single point with band energies (62 atoms, 15 k-points, bands at 6 k-points): 38 s on 16 vCPUs (Intel Xeon).", "r²SCAN single point, 2 runs (62 atoms): 6 s (24 k-points) and 20 s (72 k-points) on 16 vCPUs.", "r²SCAN single point with band energies, 3 runs (62 atoms, 24 k-points): from 15 s (bands at 11 k-points) to 21 s (bands at 45 k-points) on 16 vCPUs (Intel Xeon), summing to 55 s.", "r²SCAN+SOC single point with band energies (62 atoms, 24 k-points, with a search for the band edges over many further k-points): 1.9 min on 16 vCPUs (Intel Xeon).", "Together these used 62 vCPU-minutes.", "Of these, the runs added for a study of the band edges with spin–orbit coupling (methods run: r²SCAN, r²SCAN+SOC) used 51 vCPU-minutes.", "A calculation may also rest on runs that weren't added for it."]}}